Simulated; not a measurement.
{"formula": "ScZrGe2", "space_group": "P2/c", "property": "electric field gradients and quadrupole couplings", "method": {"name": "r²SCAN", "program": "dft", "known_error": "In our tests on 74 crystals, 83 quadrupole couplings of various elements lay typically 10% from the measured ones, and within 25% four times in five, though small ones can be far off."}, "notes": ["The gradients are for atoms at rest. Vzz is the tensor's principal value of largest size. A coupling is the size of eQVzz/h, for the isotope's tabulated quadrupole moment Q (Stone, IAEA, INDC(NDS)-0833, 2021). A site's number counts its element's sites in the structure's order."], "caution": "Some of these results are doubtful; see the notes after them.", "values": {"sites": {"Sc": {"Vzz_1e21_V_per_m2": -0.52, "asymmetry": 0.05, "Vzz_axis": "at 90° to its shortest bond (to Ge)", "isotope": "45Sc", "quadrupole_coupling_size_MHz": 2.76, "highest_NQR_line_MHz": 0.592}, "Zr": {"Vzz_1e21_V_per_m2": 0.99, "asymmetry": 0.39, "isotope": "91Zr", "quadrupole_coupling_size_MHz": 4.2, "highest_NQR_line_MHz": 1.22}, "Ge1": {"Vzz_1e21_V_per_m2": -8.02, "asymmetry": 0.5, "isotope": "73Ge", "quadrupole_coupling_size_MHz": 38.0, "highest_NQR_line_MHz": 6.21}, "Ge2": {"Vzz_1e21_V_per_m2": -8.22, "asymmetry": 0.65, "isotope": "73Ge", "quadrupole_coupling_size_MHz": 38.9, "highest_NQR_line_MHz": 6.26}}}, "structure": {"cell": {"a": 5.459, "b": 5.464, "c": 10.525, "beta": 105.21}, "sites": [["Sc", "4g", 0.1959, 0.1263, 0.1372], ["Zr", "4g", 0.3099, 0.3782, 0.8635], ["Ge", "4g", 0.1683, 0.3744, 0.5919], ["Ge", "4g", 0.3278, 0.1227, 0.4089]], "relaxed_in": "r²SCAN", "starting_structure": "a calculated one from the Alexandria database"}, "ground_state": {"method": "r²SCAN", "program": "dft", "energy_above_hull_meV_per_atom": 4, "magnetic_order": "none"}, "notes_on_the_results": {"notes": ["Among the atoms of Sc, Vzz lies along 2 different directions.", "At Zr, Ge1 and Ge2, a coarser mesh of k-points may change the gradient by up to a quarter, or by 0.04 × 10²¹ V/m² where it is small."]}, "run_times": {"this_property": ["r²SCAN single point with electric field gradients, 2 runs (16 atoms): 10 s (324 k-points) and 27 s (600 k-points) on 16 vCPUs (AMD EPYC)."]}}